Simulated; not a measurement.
{"formula": "La5Ni2Sb", "space_group": "I4/mcm", "property": "plasma frequency and Fermi velocity", "method": {"name": "r²SCAN", "program": "The DFT code and BoltzTraP2 26.3.1", "known_error": "In our tests on 28 metals, its plasma frequencies missed the measured ones by 13% in the median and were mostly too high, most of all in the magnets Fe and FeSn, at 1.7 and 2.6 times the measured."}, "notes": ["BoltzTraP2 interpolated the bands from 2326 irreducible k-points. The sums over the Fermi surface are at 300 K, without spin–orbit coupling. The plasma frequency is Drude's, unscreened. All electrons are taken to have one mean free path λ, which isn't calculated. Correlations that make electrons heavier are left out.", "These are the figures of the magnetic order that is given, and can change much with that order."], "caution": "The crystal's structure or ground state is in some doubt; see the notes after the results.", "values": {"plasma_frequency_eV": 2.1, "rms_fermi_velocity_1e5_m_per_s": 2.39, "resistivity_times_mean_free_path_1e-16_ohm_m2": 28.9, "lowest_plasma_frequency_eV": 1.9, "highest_plasma_frequency_eV": 2.2, "resistivity_times_mean_free_path_along_best_axis_1e-16_ohm_m2": 26.6, "resistivity_times_mean_free_path_along_worst_axis_1e-16_ohm_m2": 35.0, "spin_polarisation_of_current_percent": 0}, "structure": {"cell": {"a": 8.133, "c": 13.724}, "sites": [["La", "4c", 0, 0, 0], ["La", "16l", 0.1545, 0.6545, 0.1358], ["Ni", "8h", 0.366, 0.866, 0], ["Sb", "4a", 0, 0, 0.25]], "relaxed_in": "r²SCAN", "starting_structure": "a calculated one from the Alexandria database"}, "ground_state": {"method": "r²SCAN", "program": "dft", "energy_above_hull_meV_per_atom": 43, "magnetic_order": "ferromagnetic"}, "notes_on_the_results": {"notes": ["The plasma frequency is 2.20 eV in the ab plane and 1.90 along c, with a root mean square of 2.10.", "The resistivity times λ is 26.6 × 10⁻¹⁶ Ω m² in the ab plane and 35.0 along c, with a harmonic mean of 28.9.", "The mean plasma frequency is 1.49 eV for the majority spin and 1.49 eV for the minority spin, which add in squares. In these sums the two spins have 0.44 and 0.40 states per eV and atom, with root-mean-square velocities of 2.33 and 2.44 × 10⁵ m/s. With one relaxation time, the current's spin polarisation is 0%.", "The remaining notes are on the crystal's structure and ground state.", "DFT often gives a metal weak moments that the real one lacks, so this one's may not be real."]}, "run_times": {"this_property": ["r²SCAN single point with band energies, 17 runs (16 atoms, 200 k-points, spin-polarised): from 47 s (bands at 59 k-points) to 4.3 min (bands at 320 k-points) on 16 vCPUs, summing to 48 min.", "BoltzTraP2, band interpolation and Boltzmann transport, 6 runs (16 atoms): from 4 s (25 bands, 148 irreducible k-points) to 56 s (25 bands, 2,326 irreducible k-points) on 4 vCPUs (AMD EPYC), summing to 89 s.", "Together these used 13 vCPU-hours."]}}